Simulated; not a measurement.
{"formula": "Sr5YSe6", "space_group": "C2/m", "property": "surface energy and work function", "of": {"face": "(0 1 0)", "termination": "2 Sr, with 2 Se at 0.11 Å beneath it as cut"}, "method": {"name": "r²SCAN+rVV10 on a slab", "program": "dft", "known_error": "In our r²SCAN tests, work functions were 0.2 eV too low on average and up to 0.7 (37 faces of 16 crystals), and five elements' mean surface energies within 21% of measurement; compounds' are untested."}, "notes": ["The surface stress is rough: in our test on one face of a metal, it went from 0.8 to 1.9 N/m with the mesh and the thickness.", "The cut breaks 15.0 Sr–Se (3.08 to 3.16 Å) bonds per nm², for the two new faces together.", "The slab is bare and stoichiometric. A learned potential (PET-OMat) chose its cut and starting positions, from which r²SCAN+rVV10 relaxed it. A reconstruction may have been missed, and no other thickness was tried."], "caution": "Some of these results are doubtful; see the notes after them.", "values": {"surface_energy_J_per_m2": 0.88, "work_function_eV": 2.26, "tensile_surface_stress_averaged_over_directions_N_per_m": 0.5, "outer_atoms_move_out_from_slab_middle_A": {"Sr": -0.06}}, "structure": {"cell": {"a": 7.519, "b": 13.007, "c": 7.511, "beta": 109.51}, "sites": [["Sr", "2a", 0, 0, 0], ["Sr", "4g", 0, 0.3302, 0], ["Sr", "4h", 0, 0.166, 0.5], ["Y", "2d", 0, 0.5, 0.5], ["Se", "4i", 0.2624, 0, 0.7423], ["Se", "8j", 0.2399, 0.3403, 0.7409]], "relaxed_in": "r²SCAN+rVV10", "starting_structure": "a calculated one from the Alexandria database", "slab": {"atoms": 24, "thickness_A": 13.0, "surface_cell": {"a": 7.51, "b": 7.52, "gamma": 70.5}}}, "ground_state": {"method": "r²SCAN+rVV10", "program": "dft", "energy_above_hull_meV_per_atom": 24, "magnetic_order": "none"}, "notes_on_the_results": {"notes": ["Those differ slightly, which adds to the error of any difference between the runs, and can by itself fail a check.", "The remaining notes are on the crystal's structure and ground state.", "The ground state's Fermi level lies about 0.7 eV above a gap of about 2.3 eV, with 1 electron between them for every 12 atoms."]}, "run_times": {"this_property": ["The learned potential PET-OMat, first guess at the structure, which DFT may not use (12 atoms): 8 s on 4 vCPUs (AMD EPYC).", "The learned potential PET-OMat, screening and relaxations of candidate slabs, 3 runs (at most 112 atoms): from 27 s (1 face) to 2.9 min (17 faces) on 16 vCPUs (AMD EPYC), summing to 4.2 min.", "r²SCAN+rVV10 relaxation in a fixed cell, 3 runs (cell with vacuum, 5 steps): from 18 s (24 atoms, 25 k-points) to 2.5 min (48 atoms, 12 k-points) on 16 vCPUs, summing to 3.5 min.", "r²SCAN+rVV10 single point, 5 runs: from 71 s (48 atoms, 35 k-points, cell with vacuum) to 2.1 min (48 atoms, 30 k-points, cell with vacuum) on 16 vCPUs, summing to 8.0 min.", "r²SCAN+rVV10 single point (24 atoms, 64 k-points, cell with vacuum): 2.7 min on 16 vCPUs (Intel Xeon).", "Together these used 4.9 vCPU-hours.", "These runs were for 3 cuts of its faces together."]}}